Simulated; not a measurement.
{"property": "adsorption energy beyond DFT", "adsorbate": "InMe3", "adsorbate_name": "trimethylindium", "adsorbate_formula": "C3H9In", "surface": "TiN(111), with a full layer of NH in the places of the next N", "series": ["Adsorption of the compounds MMe3 on TiN(111), with a full layer of NH in the places of the next N, changing the central atom M", "Adsorption of InMe3 on NHx-ended nitrides, changing the nitride", "Adsorption of InMe3 on TiN(111), changing how the surface is ended"], "definition": "The energy of the slab with one adsorbate, less those of the relaxed clean slab and the free adsorbate, so that a negative one means binding. It has no zero-point, thermal or spin–orbit term.", "slab": "The slab was cut from the bulk crystal, with 7 atomic layers, of which 4 are Ti. The lowest 3 are held at the bulk's places. A held layer of O covers its back. Its cell has 48 Ti, 48 N, 12 H and 12 O, and one adsorbate on one side, which is 1.08 per nm².", "structures": "A value beyond DFT is from single points on r²SCAN+rVV10's lattice and structures, and not at its own minimum. The structure with the adsorbate is the lowest found in which it stays whole, from poses that learned potentials proposed. Its In is near enough to the surface's N for a long or partial bond.", "methods": {"RPA": "Exact exchange and the RPA's correlation on PBEsol's orbitals, with PAW, cutoffs of 570 eV for the orbitals and 200 eV for the response, and the DFT code's own corrections for that cutoff and for the mesh. It takes the whole slab, without spin, in a cell 26 Å high, with a shifted 2×2 mesh, and the free adsorbate in a box. The slab has Fermi–Dirac smearing of 0.1 eV.", "the functionals": "Plane-wave PAW DFT, with a dipole correction and Gaussian smearing of 0.2 eV, extrapolated to none. r²SCAN+rVV10 relaxed the slabs at a cutoff of 570 eV with a shifted 2×2 mesh, and their energies are single points with a shifted 3×3 mesh. rev-vdW-DF2 and vdW-DF2 each relaxed the lowest structure and its references again, with no search of its own (so a looser form may be lower in it) and with the slab scaled to its own lattice, at 510 eV (570 for vdW-DF2). The free adsorbate is in a box, at Γ with 0.01 eV of smearing, relaxed from a conformer that the learned potential OrbMol chose. The DFT code's cutoffs are the middle of a smooth edge, and its single points have its search for lower electronic states. The slab's runs have no spin."}, "known_errors": {"beyond DFT": "This sort of face and adsorbate is unchecked against measurements. In tests of convergence alone, a finer mesh or a higher response cutoff moved the RPA by 0.01 eV (1%) on average.", "the functionals": "This sort of face wasn't checked against measurements. On others r²SCAN+rVV10 mostly bound small adsorbates too strongly, with mean errors of 23% for atoms, radicals and CO on bare metals, 31% for other molecules there and 41% on bare conducting compounds. Against the RPA on its own structures, on Cu, Ru, Mo and TiN, r²SCAN+rVV10 bound molecules more strongly by 0.42 eV on average (44%, in 38 cases), and atoms and radicals by 0.45 eV (12%, in 17). rev-vdW-DF2 did so by 21% and 13%. In 70 random cases, two searches that were at least as thorough as this one differed by over 0.05 eV in five (by up to 1.2 eV, or about 50%), and in a sixth only one of them found a minimum with the molecule whole. So a lower structure is missed in a few per cent or more. In 25 cases, 1.3 to 2 times the area moved the energy by 0.02 eV on average (1%), and 0.19 at most. On ten metallic faces two more held layers moved CO's and O's energies by 0.06 eV on average (2%), and by 0.13 at most."}, "notes": ["The full, ordered layer is an idealised ending."], "adsorption_energy_eV": {"RPA": -0.54, "r²SCAN+rVV10": -0.74, "rev-vdW-DF2": -0.56, "vdW-DF2": -0.55}, "agreement": "All the methods agree on the sign.", "structure": {"about": "In Å, from the slab's nearest atom, with z along the outward normal.", "cell_ang": [[10.347, 0.0, 0.0], [-5.174, 8.961, 0.0], [0.0, 0.0, 31.0]], "adsorbate": ["In -1.91 -1.87 1.56", "C -3.78 -0.84 2.12", "H -3.80 0.19 1.77", "H -3.84 -0.83 3.21", "H -4.67 -1.35 1.74", "C -1.77 -4.00 2.08", "H -2.73 -4.53 2.04", "H -1.42 -4.03 3.11", "H -1.05 -4.54 1.47", "C -0.06 -0.83 2.09", "H 0.82 -1.18 1.55", "H -0.11 0.26 2.00", "H 0.10 -1.05 3.15"], "nearest_atoms_of_the_slab": ["H 0.00 0.00 0.00", "H -2.61 -4.50 0.02", "H -5.24 0.01 0.02", "H 0.00 -5.99 0.03", "H 2.60 -1.46 0.03", "H -3.24 -1.08 -0.23", "H 0.12 -3.02 0.03", "H -5.16 -2.96 0.02", "H -2.58 1.50 0.04", "N -2.55 -1.46 -0.88", "N -2.59 -4.47 -1.00", "N 0.02 0.03 -1.01", "N 0.00 -5.96 -0.99", "N -5.16 0.01 -0.99", "N 0.02 -2.97 -0.98", "N 2.59 -1.47 -0.99", "N -5.17 -2.97 -0.99", "N -2.58 1.51 -0.98", "H 0.00 3.00 0.03", "H -2.58 -7.46 0.03", "Ti 0.87 -1.46 -2.06", "Ti -1.73 -2.94 -1.98", "Ti -1.72 -5.94 -2.06", "Ti -4.33 -1.48 -2.11"]}, "run_times": ["the RPA on PBEsol's orbitals, in the DFT code, 2 runs (120 to 133 atoms): 188 to 199 s each on one H200.", "the RPA on PBEsol's orbitals, for the free adsorbate, in the DFT code (13 atoms): 40 s on one H200."]}